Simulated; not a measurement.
{"formula": "K2Sn2Si2O7", "space_group": "P-3m1", "property": "spin–orbit splittings at the band edges", "method": {"name": "r²SCAN with spin–orbit coupling", "program": "dft", "known_error": "In our tests on 11 semiconductors with no atom heavier than tellurium, r²SCAN's split-off energies were typically 5% under the measured ones (in Carrier and Wei, arXiv:cond-mat/0403409), while its gaps are usually too narrow, and its spin splittings have had only one test against measurement (Sakano et al., arXiv:1205.3005)."}, "notes": ["The bands, and so the gap, were made self-consistent with spin–orbit coupling, with no atom moved.", "The crystal has an inversion, which with time reversal keeps every level twofold, so no band's spins are split.", "The remaining notes are on the crystal's structure and ground state.", "The gap in r²SCAN is typically 20 to 30% too narrow, by our tests."], "values": {"r²SCAN_gap_without_the_coupling_eV": 2.84, "r²SCAN_gap_with_the_coupling_eV": 2.83, "valence_top_at": "Γ", "conduction_bottom_at": "K", "valence_spin_splitting_meV": 0, "valence_spin_splitting_coefficient_α_eV_Å": 0, "conduction_spin_splitting_meV": 0, "conduction_spin_splitting_coefficient_α_eV_Å": 0}, "structure": {"cell": {"a": 5.558, "c": 7.599}, "sites": [["K", "2d", "1/3", "2/3", 0.4073], ["Sn", "2d", "1/3", "2/3", 0.8801], ["Si", "2c", 0, 0, 0.216], ["O", "1a", 0, 0, 0], ["O", "6i", 0.1603, 0.8397, 0.7162]], "relaxed_in": "r²SCAN", "starting_structure": "a calculated one, made by putting other elements into a structure from the Materials Project or the Crystallography Open Database and relaxing it with the learned potential PET-OMat"}, "ground_state": {"method": "r²SCAN", "program": "dft", "energy_above_hull_meV_per_atom": 0, "magnetic_order": "none"}, "notes_on_the_results": {"notes": ["Without the coupling, neither edge is a threefold level that lies clear of the other bands, so no split-off energy is given."]}, "run_times": {"this_property": ["r²SCAN+SOC single point with band energies (13 atoms, 48 k-points, with a search for the band edges over many further k-points): 7 s on 16 vCPUs (AMD EPYC)."]}}